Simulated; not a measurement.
{"series": "Guests as interstitials at the (10-11) twin boundary of TaN (WC type)", "what_changes": "the guest", "about": "These values are gathered from the members' own records, and the series may have further members that aren't given here. A pair of members is compared in the methods that have both. The methods disagree on it if two put it in opposite orders, each by more than any stated margin, and it's otherwise too close to tell if one is within that margin. Signs are counted likewise. A percentage is null where the mean size is within the margin. Agreement between methods doesn't show that they're right.", "quantities": [{"quantity": "segregation energy, in eV: the guest's lowest form at the boundary less its lowest in the bulk, so negative where it's bound", "methods_and_checks": [{"for": ["O as an interstitial"], "about": "r²SCAN relaxations, from a learned potential's search, with the other methods as single points on those structures, scaled to their own lattices. They're at 0 K, with one guest in a small periodic cell. A guest is kept to its named sort of site, in the bulk too, though it may prefer another. In our tests on 6 cases in conducting compounds, twice the area moved the lowest segregation energy by 0.03 eV on average (3% of the mean size, and at most 0.05 eV), and the change in the work of separation by 0.02 eV on average (2% of the mean size, and at most 0.03 eV). Harder searches on other potentials found a form over 0.05 eV lower, in the bulk or at the boundary, in 1 of 20 random cases, and on the faces in 1 of 20. The wider cells were of NiAl, RuAl and TiN, the searches were in those, ZrN and TaN, and neither had a silicide or an antisite. An added guest in a conducting compound has many forms. Too few measurements could be compared to pass or fail our segregation energies in conducting compounds. Against the only one, a loosely measured free energy in NiAl, r²SCAN bound the guest too strongly, by 438% of the measured size."}, {"for": ["Cu as an interstitial"], "about": "r²SCAN relaxations, from a learned potential's search, with the other methods as single points on those structures, scaled to their own lattices. They're at 0 K, with one guest in a small periodic cell. A guest is kept to its named sort of site, in the bulk too, though it may prefer another. In our tests on 6 cases in conducting compounds, twice the area moved the lowest segregation energy by 0.03 eV on average (3% of the mean size, and at most 0.05 eV), and the change in the work of separation by 0.02 eV on average (2% of the mean size, and at most 0.03 eV). Harder searches on other potentials found a form over 0.05 eV lower, in the bulk or at the boundary, in 1 of 20 random cases, and on the faces in 1 of 20. The wider cells were of NiAl, RuAl and TiN, the searches were in those, ZrN and TaN, and neither had a silicide or an antisite. An added guest in a conducting compound has many forms. The perfect crystal's energy, from which a segregation energy counts, is corrected to a cell of 432 sites, by r²SCAN's change there, in every method. Too few measurements could be compared to pass or fail our segregation energies in conducting compounds. Against the only one, a loosely measured free energy in NiAl, r²SCAN bound the guest too strongly, by 438% of the measured size."}], "members": [{"member": "O as an interstitial", "r²SCAN": -3.23, "PBEsol": -3.22, "RPBE": -2.91}, {"member": "Cu as an interstitial", "r²SCAN": -2.9, "PBEsol": -2.76, "RPBE": -2.75}], "agreement": {"margin": 0.05, "all methods": {"on_each_member's_sign": {"agree": 2, "disagree": 0}, "on_each_pair's_order": {"agree": 1, "disagree": 0}}, "PBEsol against r²SCAN": {"on_each_member's_sign": {"agree": 2, "disagree": 0}, "on_each_pair's_order": {"agree": 1, "disagree": 0}, "mean_difference": 0.075, "mean_absolute_difference_as_percent_of_the_mean_size": 2.4, "mean_absolute_difference_in_changes_between_members_as_percent_of_their_mean_size": 39.4}, "RPBE against r²SCAN": {"on_each_member's_sign": {"agree": 2, "disagree": 0}, "on_each_pair's_order": {"agree": 1, "disagree": 0}, "mean_difference": 0.235, "mean_absolute_difference_as_percent_of_the_mean_size": 7.7, "mean_absolute_difference_in_changes_between_members_as_percent_of_their_mean_size": 51.5}}}, {"quantity": "change in the ideal work of separation, in eV for each guest, when the boundary is parted into two free faces, with the guest in its lowest form on or just under either face", "methods_and_checks": ["r²SCAN relaxations, from a learned potential's search, with the other methods as single points on those structures, scaled to their own lattices. They're at 0 K, with one guest in a small periodic cell. A guest is kept to its named sort of site, in the bulk too, though it may prefer another. In our tests on 6 cases in conducting compounds, twice the area moved the lowest segregation energy by 0.03 eV on average (3% of the mean size, and at most 0.05 eV), and the change in the work of separation by 0.02 eV on average (2% of the mean size, and at most 0.03 eV). Harder searches on other potentials found a form over 0.05 eV lower, in the bulk or at the boundary, in 1 of 20 random cases, and on the faces in 1 of 20. The wider cells were of NiAl, RuAl and TiN, the searches were in those, ZrN and TaN, and neither had a silicide or an antisite. An added guest in a conducting compound has many forms. Too few measurements could be compared to pass or fail our changes to cohesion in conducting compounds. r²SCAN had the right sign for 0 of 2 guests that mechanical tests find to strengthen NiAl's boundaries, or for 2 of 2 with the guest left where the cut finds it. No other compound was checked."], "members": [{"member": "O as an interstitial", "note": "In r²SCAN, PBEsol and RPBE, on the faces, the cell without the guest is magnetic, and the guest can change its moments.", "r²SCAN": -2.62, "PBEsol": -2.67, "RPBE": -2.87}, {"member": "Cu as an interstitial", "note": "In r²SCAN, PBEsol and RPBE, on the faces, the cell without the guest is magnetic, and the guest can change its moments.", "r²SCAN": -4.42, "PBEsol": -4.21, "RPBE": -4.31}], "agreement": {"margin": 0.05, "all methods": {"on_each_member's_sign": {"agree": 2, "disagree": 0}, "on_each_pair's_order": {"agree": 1, "disagree": 0}}, "PBEsol against r²SCAN": {"on_each_member's_sign": {"agree": 2, "disagree": 0}, "on_each_pair's_order": {"agree": 1, "disagree": 0}, "mean_difference": 0.08, "mean_absolute_difference_as_percent_of_the_mean_size": 3.7, "mean_absolute_difference_in_changes_between_members_as_percent_of_their_mean_size": 14.4}, "RPBE against r²SCAN": {"on_each_member's_sign": {"agree": 2, "disagree": 0}, "on_each_pair's_order": {"agree": 1, "disagree": 0}, "mean_difference": -0.07, "mean_absolute_difference_as_percent_of_the_mean_size": 5.1, "mean_absolute_difference_in_changes_between_members_as_percent_of_their_mean_size": 20.0}}}]}